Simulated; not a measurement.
{"material": "amorphous Ga₆₁Si₂₄In₈Zn₇ oxide", "nominal_atomic_percent": {"Ga": 23.6, "In": 3.09, "O": 61.32, "Si": 9.28, "Zn": 2.71}, "how_its_cells_were_made": "The learned potential PET-MAD-S 1.6 cooled 6 melts of about 97 atoms (starting temperature 3300 to 4100 K) at 72 to 91 K/ps, with its pressure corrected to DFT's, to 45% of their starting temperature, and then to 300 K in a few ps. VASP, in r²SCAN+rVV10 without spin, then relaxed each glass's atoms and volume at 0 K. Springs kept the hot anions from pairing. So fast a quench leaves more disorder than a real glass has, and the composition may really crystallise or unmix.", "cell": "Number 4 of 6. One cell's values scatter about the glass's.", "atoms_in_the_cell": {"Ga": 23, "In": 3, "O": 60, "Si": 9, "Zn": 3}, "structure": {"method": "A learned potential's quench, last relaxed in r²SCAN+rVV10 by our DFT code.", "cubic_cell_side_angstrom": 10.823, "positions_angstrom": {"Ga": [[9.0, 1.7, 1.14], [10.26, 4.23, 10.69], [5.38, 3.76, 2.29], [5.06, 5.99, 8.58], [2.76, 4.16, 10.17], [2.58, 2.29, 3.46], [4.57, 1.74, 10.38], [10.68, 9.02, 5.32], [10.27, 7.11, 0.45], [3.43, 10.46, 2.23], [0.98, 4.52, 7.73], [2.34, 7.42, 9.58], [7.81, 2.74, 4.13], [5.05, 1.91, 4.89], [1.25, 1.66, 0.82], [7.74, 5.44, 3.8], [4.23, 3.23, 7.51], [5.11, 9.12, 4.66], [6.69, 0.17, 2.7], [9.1, 2.66, 7.17], [5.12, 0.02, 7.47], [6.89, 3.36, 10.17], [7.73, 0.46, 8.87]], "In": [[7.71, 9.03, 0.68], [10.81, 4.25, 2.99], [1.51, 1.89, 6.31]], "O": [[6.64, 5.34, 9.59], [4.46, 5.26, 2.68], [8.36, 7.11, 10.81], [4.29, 3.37, 9.31], [9.14, 1.67, 3.01], [0.73, 6.12, 7.06], [7.59, 7.0, 2.96], [0.57, 2.32, 4.28], [4.31, 10.79, 9.12], [5.56, 3.06, 0.62], [0.54, 7.16, 9.82], [9.15, 1.43, 8.45], [9.34, 5.2, 9.39], [8.22, 7.16, 8.15], [10.82, 3.16, 6.98], [6.66, 1.19, 4.19], [9.33, 8.05, 4.62], [7.77, 9.45, 2.79], [2.09, 0.93, 2.31], [4.47, 2.39, 3.11], [0.65, 9.95, 9.5], [4.36, 0.08, 0.68], [6.84, 10.21, 7.67], [10.56, 10.69, 4.63], [6.82, 8.62, 5.09], [7.74, 3.86, 7.36], [3.33, 5.86, 9.18], [2.72, 2.27, 10.8], [10.36, 5.52, 1.31], [6.41, 1.7, 9.46], [9.19, 4.34, 4.18], [10.58, 9.02, 7.19], [2.52, 3.57, 7.07], [8.58, 3.18, 0.1], [10.49, 0.65, 0.47], [0.03, 2.97, 1.27], [8.97, 1.89, 5.43], [1.47, 8.31, 5.0], [7.12, 3.95, 2.8], [8.74, 10.02, 9.9], [4.38, 9.87, 6.13], [2.24, 8.5, 8.02], [2.09, 4.03, 3.07], [5.27, 4.76, 7.15], [5.17, 7.56, 7.7], [5.06, 1.75, 6.82], [10.12, 8.91, 0.88], [0.98, 4.07, 9.57], [3.34, 8.61, 10.55], [2.08, 6.51, 3.1], [5.97, 9.03, 10.46], [1.63, 0.13, 7.24], [6.28, 3.4, 5.2], [7.15, 5.8, 5.52], [3.9, 7.72, 4.65], [3.15, 1.6, 5.04], [2.57, 8.98, 2.63], [7.49, 0.57, 1.12], [2.58, 5.24, 0.8], [5.04, 10.18, 3.15]], "Si": [[2.47, 7.91, 3.83], [10.25, 10.05, 10.52], [2.9, 5.31, 2.36], [7.92, 8.26, 3.92], [8.08, 6.2, 9.46], [6.68, 4.5, 6.33], [10.08, 1.33, 4.34], [1.07, 9.66, 7.94], [4.51, 9.68, 10.34]], "Zn": [[3.54, 8.12, 6.67], [10.25, 7.1, 7.91], [6.93, 8.29, 7.19]]}}, "density": {"method": "The volume that VASP's r²SCAN+rVV10 gave after the learned potential's quench.", "known_error": "It was 4% from the measured density (root mean square) in 45 oxide glasses and dense films.", "g_per_cm3": 4.4}, "thermal_conductivity": {"method": "Calculated by the harmonic theory of Allen and Feldman, in r²SCAN+rVV10 without spin, by our plane-wave PAW DFT code. That relaxed the cell's atoms again at its volume, to 0.003 eV/Å, and found its force constants by perturbation theory, at 500 eV and Γ. They were interpolated to 4×4×4 wavevectors, with the long-ranged forces of the Born charges. A mode's diffusivity sums its couplings to the others by the heat flux, and we gave that sum's delta function a Gaussian's standard deviation of 1.2 meV, which is four spacings of the lower half of the modes. The modes have Bose–Einstein statistics, and the structure is frozen at every temperature. Anharmonicity, the long free paths of sound waves, any electrons' heat and a film's interfaces are left out.", "known_error": "It usually reads low, and it failed its check on films. For about 55 bulk oxide glasses at room temperature, it gave a median 0.8 of the measured value, and 0.65 to 1.1 for eight in ten. About a quarter of those were measured as diffusivities, which we multiplied by our own heat capacities. For 19 oxide and nitride films the median was 0.8 too, but that range was 0.5 to 1.6, and it predicted the changes between one laboratory's films no better than assuming none. In–Zn and In–Ga–Zn oxides read 0.45 to 0.75, and no oxide of Hf or Zr could be checked. Other temperatures are nearly unchecked, and the cold values can be much lower still, as Si₃N₄'s was at 100 K.", "at_300_k_w_per_m_k": 0.672, "along_x_y_and_z_at_300_k_w_per_m_k": [0.736, 0.679, 0.599], "by_temperature_w_per_m_k": {"100 K": 0.408, "150 K": 0.521, "200 K": 0.591, "250 K": 0.638, "300 K": 0.672, "400 K": 0.714, "500 K": 0.738, "600 K": 0.753}}, "dielectric_response": {"method": "Perturbation theory in r²SCAN+rVV10 by our DFT code, on a shifted 2×2×2 mesh, with the ions' part from the harmonic modes at Γ. One soft mode can dominate that part in a cell.", "known_error": "These weren't themselves checked against measurements. In 356 oxide cells both constants were a median 2% above those of a method in VASP, whose static constant erred by about 25% against measured oxides. That one was 1.6 to 1.8 times too high for five of nine films with much La or Zr, and only 0.4 to 0.6 of the four highest measured constants, those of Nb₂O₅, SrTa₂O₆, LaLuO₃ and a bismuth borate.", "electronic_dielectric_constant": 3.12, "static_dielectric_constant": 8.32, "mean_born_charges_e": {"Ga": 2.86, "In": 3.19, "O": -1.85, "Si": 3.22, "Zn": 2.18}}, "run_times": ["r²SCAN+rVV10 relaxation, perturbation theory with a field and Allen–Feldman sums in our DFT code (98 atoms): 629 s on 16 vCPUs (AMD EPYC)."]}